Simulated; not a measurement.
{"material": "amorphous Mg₀.₆Si₀.₄O₁.₀₂N₀.₂₅ on GaN", "family": "amorphous insulators on GaN and silicon carbide", "design": {"channel": "GaN", "host": "Mg", "guest": "Si", "share": 0.4, "nitrogen": 0.2}, "what": "one periodic stack of amorphous Mg₀.₆Si₀.₄O₁.₀₂N₀.₂₅ and GaN(0001), with two interfaces", "formula": "Ga120Mg36H18N138O66Si24", "method": "Quenched from the melt with the learned potential PET-MAD, and partly relaxed in r²SCAN with the channel's inner planes held. The barriers use this stack's line-up, HSE06 edges for the channel, and dielectric-dependent PBE0 edges for the vibrating glass. The channel is two mirrored halves, whose backs are capped with hydrogen and face each other across a gap.", "check_against_measurements": {"summary": "Barriers for holes were compared with 18 photoemission values from three groups, mostly of simple oxides on GaN. A change of insulator within one group's values was 0.63 eV off, against 1.03 eV for predicting no change, but among the metal oxides alone it was hardly better than predicting no change. Barriers for electrons failed the same check (1.6 eV off, no better than no change), and oxynitrides, the interface's own dipole and the other properties are unchecked.", "properties": {"barrier for holes": {"bar": "missed, with an error in a change of 0.63 eV, where 0.5 was allowed and predicting no change gives 1.03", "least_change_taken_as_resolved": "0.65 eV"}}, "failed": {"barrier for electrons": "an error in a change of 1.63 eV, against a bar of 0.50 and 1.60 for predicting no change"}}, "known_limit": "Against 12 measured cases on GaN and SiC, ten of this method's conduction edges were within about 0.8 eV, as often high as low. MgO's was about 3 eV too low, and that of an oxide of Al and Ti 1.5 eV too high. So a change in the barrier for electrons between insulators was no better than predicting none.", "caveats": ["By our own rule, a cell is partly crystallised if its cations' strongest Bragg peak is over half a perfect crystal's. Glassy ones have 0.15 to 0.4 of it, and some lie between.", "The hybrid's gaps of these glasses can miss those of real films by about 2 eV either way. Silica's is 9.9 eV against a measured 8.9 (Afanas'ev and Stesmans, 2000), and MgO's barriers on GaN are 2.3 eV for holes and 0.1 for electrons, against a measured 1.2 and 2.8 (Supardan and colleagues, 2019)."], "why_null": "On GaN, this method put the conduction edge about 3 eV too low for MgO, and 1.5 eV too high for an oxide of Al and Ti, so it gives no barrier for electrons for insulators like those.", "against_photoemission": "This very pair wasn't compared. In the check's MgO on GaN, the insulator's conduction edge over the channel's valence edge is 2.91 eV below one group's measured value, and the barrier for holes is 1.12 eV above one group's measured value. Nitrogen moves the valence edge, and this design may miss by another amount.", "quench_ps": 13.8, "partly_crystallised": false, "strongest_bragg_peak_of_the_cations": 0.21, "barriers_ev": {"electrons": null, "holes": 0.68}, "r2scan_gap_at_one_k_point_ev": 1.396, "largest_force_left_ev_angstrom": 0.063, "structure_from_learned_potential": {"lattice_angstrom": [[9.567, 5.524, 0.0], [-9.567, 5.524, 0.0], [0.0, 0.0, 47.735]], "sites_fractional": [["Ga", 0.0023, 0.4987, 0.5882], ["Ga", 0.162, 0.8318, 0.5892], ["Ga", 0.999, 0.0027, 0.5933], ["Ga", 0.1689, 0.3349, 0.5839], ["Ga", 0.3333, 0.6694, 0.5906], ["Ga", 0.329, 0.1617, 0.5858], ["Ga", 0.4964, 0.4975, 0.5827], ["Ga", 0.6637, 0.8337, 0.5886], ["Ga", 0.498, 0.9974, 0.5883], ["Ga", 0.6577, 0.3277, 0.5894], ["Ga", 0.8316, 0.665, 0.5836], ["Ga", 0.8385, 0.1687, 0.5859], ["N", 0.1648, 0.6658, 0.5752], ["N", 0.3318, 0.9962, 0.5741], ["N", 0.1618, 0.163, 0.5742], ["N", 0.3323, 0.5055, 0.5733], ["N", 0.4981, 0.8322, 0.5745], ["N", 0.4962, 0.3275, 0.5724], ["N", 0.6666, 0.6674, 0.5738], ["N", 0.835, 0.9997, 0.5756], ["N", 0.6682, 0.1667, 0.5751], ["N", 0.8316, 0.4962, 0.5762], ["N", 0.995, 0.8355, 0.5748], ["N", 0.0012, 0.3357, 0.5729], ["Ga", 0.1672, 0.6671, 0.5342], ["Ga", 0.3334, 0.999, 0.5335], ["Ga", 0.1652, 0.1647, 0.5333], ["Ga", 0.3327, 0.502, 0.5326], ["Ga", 0.4993, 0.8329, 0.5338], ["Ga", 0.4996, 0.3314, 0.5324], ["Ga", 0.667, 0.668, 0.5325], ["Ga", 0.8346, 0.9995, 0.5342], ["Ga", 0.6663, 0.1663, 0.5338], ["Ga", 0.8332, 0.4984, 0.5335], ["Ga", 0.0009, 0.8356, 0.5337], ["Ga", 0.9998, 0.3339, 0.5324], ["N", 0.0, 0.5, 0.52], ["N", 0.1667, 0.8333, 0.52], ["N", 0.0, 0.0, 0.52], ["N", 0.1667, 0.3333, 0.52], ["N", 0.3333, 0.6667, 0.52], ["N", 0.3333, 0.1667, 0.52], ["N", 0.5, 0.5, 0.52], ["N", 0.6667, 0.8333, 0.52], ["N", 0.5, 0.0, 0.52], ["N", 0.6667, 0.3333, 0.52], ["N", 0.8333, 0.6667, 0.52], ["N", 0.8333, 0.1667, 0.52], ["Ga", 0.0, 0.5, 0.479], ["Ga", 0.1667, 0.8333, 0.479], ["Ga", 0.0, 0.0, 0.479], ["Ga", 0.1667, 0.3333, 0.479], ["Ga", 0.3333, 0.6667, 0.479], ["Ga", 0.3333, 0.1667, 0.479], ["Ga", 0.5, 0.5, 0.479], ["Ga", 0.6667, 0.8333, 0.479], ["Ga", 0.5, 0.0, 0.479], ["Ga", 0.6667, 0.3333, 0.479], ["Ga", 0.8333, 0.6667, 0.479], ["Ga", 0.8333, 0.1667, 0.479], ["N", 0.1667, 0.6667, 0.4656], ["N", 0.3333, 1.0, 0.4656], ["N", 0.1667, 0.1667, 0.4656], ["N", 0.3333, 0.5, 0.4656], ["N", 0.5, 0.8333, 0.4656], ["N", 0.5, 0.3333, 0.4656], ["N", 0.6667, 0.6667, 0.4656], ["N", 0.8333, 1.0, 0.4656], ["N", 0.6667, 0.1667, 0.4656], ["N", 0.8333, 0.5, 0.4656], ["N", 0.0, 0.8333, 0.4656], ["N", 1.0, 0.3333, 0.4656], ["Ga", 0.1667, 0.6667, 0.4246], ["Ga", 0.3333, 1.0, 0.4246], ["Ga", 0.1667, 0.1667, 0.4246], ["Ga", 0.3333, 0.5, 0.4246], ["Ga", 0.5, 0.8333, 0.4246], ["Ga", 0.5, 0.3333, 0.4246], ["Ga", 0.6667, 0.6667, 0.4246], ["Ga", 0.8333, 1.0, 0.4246], ["Ga", 0.6667, 0.1667, 0.4246], ["Ga", 0.8333, 0.5, 0.4246], ["Ga", 0.0, 0.8333, 0.4246], ["Ga", 1.0, 0.3333, 0.4246], ["N", 0.0, 0.5, 0.4111], ["N", 0.1667, 0.8333, 0.4111], ["N", 0.0, 0.0, 0.4111], ["N", 0.1667, 0.3333, 0.4111], ["N", 0.3333, 0.6667, 0.4111], ["N", 0.3333, 0.1667, 0.4111], ["N", 0.5, 0.5, 0.4111], ["N", 0.6667, 0.8333, 0.4111], ["N", 0.5, 0.0, 0.4111], ["N", 0.6667, 0.3333, 0.4111], ["N", 0.8333, 0.6667, 0.4111], ["N", 0.8333, 0.1667, 0.4111], ["Ga", 0.0, 0.5, 0.3701], ["Ga", 0.1667, 0.8333, 0.3701], ["Ga", 0.0, 0.0, 0.3701], ["Ga", 0.1667, 0.3333, 0.3701], ["Ga", 0.3333, 0.6667, 0.3701], ["Ga", 0.3333, 0.1667, 0.3701], ["Ga", 0.5, 0.5, 0.3701], ["Ga", 0.6667, 0.8333, 0.3701], ["Ga", 0.5, 0.0, 0.3701], ["Ga", 0.6667, 0.3333, 0.3701], ["Ga", 0.8333, 0.6667, 0.3701], ["Ga", 0.8333, 0.1667, 0.3701], ["N", 0.1667, 0.6667, 0.3567], ["N", 0.3333, 1.0, 0.3567], ["N", 0.1667, 0.1667, 0.3567], ["N", 0.3333, 0.5, 0.3567], ["N", 0.5, 0.8333, 0.3567], ["N", 0.5, 0.3333, 0.3567], ["N", 0.6667, 0.6667, 0.3567], ["N", 0.8333, 1.0, 0.3567], ["N", 0.6667, 0.1667, 0.3567], ["N", 0.8333, 0.5, 0.3567], ["N", 0.0, 0.8333, 0.3567], ["N", 1.0, 0.3333, 0.3567], ["H", 0.3333, 1.0, 0.3354], ["H", 0.1667, 0.1667, 0.3354], ["H", 0.3333, 0.5, 0.3354], ["H", 0.5, 0.8333, 0.3354], ["H", 0.6667, 0.6667, 0.3354], ["H", 0.6667, 0.1667, 0.3354], ["H", 0.8333, 0.5, 0.3354], ["H", 0.0, 0.8333, 0.3354], ["H", 1.0, 0.3333, 0.3354], ["Ga", 0.0022, 0.5022, 0.0063], ["Ga", 0.1618, 0.8404, 0.9959], ["Ga", 0.996, 0.001, 0.0017], ["Ga", 0.168, 0.3337, 0.9992], ["Ga", 0.3328, 0.6672, 0.9952], ["Ga", 0.3271, 0.1641, 0.0008], ["Ga", 0.4979, 0.5004, 0.002], ["Ga", 0.6634, 0.8294, 0.0029], ["Ga", 0.4978, 0.0025, 0.9983], ["Ga", 0.6665, 0.3276, 0.9975], ["Ga", 0.8319, 0.6666, 0.0001], ["Ga", 0.8318, 0.1647, 0.0025], ["N", 0.1677, 0.6726, 0.0111], ["N", 0.3307, 0.9994, 0.0133], ["N", 0.1639, 0.1686, 0.0149], ["N", 0.3327, 0.5046, 0.0132], ["N", 0.4959, 0.8327, 0.0124], ["N", 0.5009, 0.3317, 0.0119], ["N", 0.6666, 0.664, 0.0148], ["N", 0.8291, 0.998, 0.0145], ["N", 0.6653, 0.166, 0.0141], ["N", 0.8311, 0.498, 0.0122], ["N", 0.9952, 0.8309, 0.0135], ["N", 0.0003, 0.334, 0.0136], ["Ga", 0.17, 0.6706, 0.0538], ["Ga", 0.3331, 0.9996, 0.0538], ["Ga", 0.1668, 0.1673, 0.0549], ["Ga", 0.333, 0.5015, 0.0539], ["Ga", 0.4984, 0.8333, 0.0536], ["Ga", 0.5001, 0.3324, 0.0538], ["Ga", 0.6669, 0.6663, 0.0553], ["Ga", 0.8332, 0.9995, 0.0552], ["Ga", 0.6653, 0.166, 0.0544], ["Ga", 0.8312, 0.4994, 0.0546], ["Ga", 0.0004, 0.833, 0.0541], ["Ga", 0.0008, 0.3323, 0.0552], ["N", 0.0, 0.5, 0.0678], ["N", 0.1667, 0.8333, 0.0678], ["N", 0.0, 0.0, 0.0678], ["N", 0.1667, 0.3333, 0.0678], ["N", 0.3333, 0.6667, 0.0678], ["N", 0.3333, 0.1667, 0.0678], ["N", 0.5, 0.5, 0.0678], ["N", 0.6667, 0.8333, 0.0678], ["N", 0.5, 0.0, 0.0678], ["N", 0.6667, 0.3333, 0.0678], ["N", 0.8333, 0.6667, 0.0678], ["N", 0.8333, 0.1667, 0.0678], ["Ga", 0.0, 0.5, 0.1088], ["Ga", 0.1667, 0.8333, 0.1088], ["Ga", 0.0, 0.0, 0.1088], ["Ga", 0.1667, 0.3333, 0.1088], ["Ga", 0.3333, 0.6667, 0.1088], ["Ga", 0.3333, 0.1667, 0.1088], ["Ga", 0.5, 0.5, 0.1088], ["Ga", 0.6667, 0.8333, 0.1088], ["Ga", 0.5, 0.0, 0.1088], ["Ga", 0.6667, 0.3333, 0.1088], ["Ga", 0.8333, 0.6667, 0.1088], ["Ga", 0.8333, 0.1667, 0.1088], ["N", 0.1667, 0.6667, 0.1222], ["N", 0.3333, 1.0, 0.1222], ["N", 0.1667, 0.1667, 0.1222], ["N", 0.3333, 0.5, 0.1222], ["N", 0.5, 0.8333, 0.1222], ["N", 0.5, 0.3333, 0.1222], ["N", 0.6667, 0.6667, 0.1222], ["N", 0.8333, 1.0, 0.1222], ["N", 0.6667, 0.1667, 0.1222], ["N", 0.8333, 0.5, 0.1222], ["N", 0.0, 0.8333, 0.1222], ["N", 1.0, 0.3333, 0.1222], ["Ga", 0.1667, 0.6667, 0.1632], ["Ga", 0.3333, 1.0, 0.1632], ["Ga", 0.1667, 0.1667, 0.1632], ["Ga", 0.3333, 0.5, 0.1632], ["Ga", 0.5, 0.8333, 0.1632], ["Ga", 0.5, 0.3333, 0.1632], ["Ga", 0.6667, 0.6667, 0.1632], ["Ga", 0.8333, 1.0, 0.1632], ["Ga", 0.6667, 0.1667, 0.1632], ["Ga", 0.8333, 0.5, 0.1632], ["Ga", 0.0, 0.8333, 0.1632], ["Ga", 1.0, 0.3333, 0.1632], ["N", 0.0, 0.5, 0.1766], ["N", 0.1667, 0.8333, 0.1766], ["N", 0.0, 0.0, 0.1766], ["N", 0.1667, 0.3333, 0.1766], ["N", 0.3333, 0.6667, 0.1766], ["N", 0.3333, 0.1667, 0.1766], ["N", 0.5, 0.5, 0.1766], ["N", 0.6667, 0.8333, 0.1766], ["N", 0.5, 0.0, 0.1766], ["N", 0.6667, 0.3333, 0.1766], ["N", 0.8333, 0.6667, 0.1766], ["N", 0.8333, 0.1667, 0.1766], ["Ga", 0.0, 0.5, 0.2176], ["Ga", 0.1667, 0.8333, 0.2176], ["Ga", 0.0, 0.0, 0.2176], ["Ga", 0.1667, 0.3333, 0.2176], ["Ga", 0.3333, 0.6667, 0.2176], ["Ga", 0.3333, 0.1667, 0.2176], ["Ga", 0.5, 0.5, 0.2176], ["Ga", 0.6667, 0.8333, 0.2176], ["Ga", 0.5, 0.0, 0.2176], ["Ga", 0.6667, 0.3333, 0.2176], ["Ga", 0.8333, 0.6667, 0.2176], ["Ga", 0.8333, 0.1667, 0.2176], ["N", 0.1667, 0.6667, 0.231], ["N", 0.3333, 1.0, 0.231], ["N", 0.1667, 0.1667, 0.231], ["N", 0.3333, 0.5, 0.231], ["N", 0.5, 0.8333, 0.231], ["N", 0.5, 0.3333, 0.231], ["N", 0.6667, 0.6667, 0.231], ["N", 0.8333, 1.0, 0.231], ["N", 0.6667, 0.1667, 0.231], ["N", 0.8333, 0.5, 0.231], ["N", 0.0, 0.8333, 0.231], ["N", 1.0, 0.3333, 0.231], ["H", 0.3333, 1.0, 0.2524], ["H", 0.1667, 0.1667, 0.2524], ["H", 0.3333, 0.5, 0.2524], ["H", 0.5, 0.8333, 0.2524], ["H", 0.6667, 0.6667, 0.2524], ["H", 0.6667, 0.1667, 0.2524], ["H", 0.8333, 0.5, 0.2524], ["H", 0.0, 0.8333, 0.2524], ["H", 1.0, 0.3333, 0.2524], ["O", 0.292, 0.8704, 0.8311], ["O", 0.4606, 0.8912, 0.7892], ["N", 0.6267, 0.315, 0.6288], ["O", 0.6246, 0.2304, 0.8633], ["O", 0.0396, 0.2992, 0.6703], ["Si", 0.6601, 0.662, 0.9502], ["Si", 0.8179, 0.2709, 0.9445], ["O", 0.838, 0.1596, 0.9634], ["O", 0.4077, 0.2459, 0.8686], ["O", 0.4904, 0.3895, 0.6661], ["O", 0.4952, 0.8512, 0.6901], ["Mg", 0.8093, 0.8238, 0.6451], ["Mg", 0.7005, 0.69, 0.8211], ["N", 0.6901, 0.3092, 0.9576], ["O", 0.8837, 0.9086, 0.8237], ["Si", 0.7788, 0.8167, 0.7022], ["O", 0.8624, 0.9696, 0.8982], ["Mg", 0.021, 0.2637, 0.8587], ["Si", 0.7364, 0.2255, 0.8401], ["Si", 0.0234, 0.0084, 0.7393], ["N", 0.1589, 0.8737, 0.9573], ["O", 0.7116, 0.9576, 0.7786], ["O", 0.6332, 0.1201, 0.6766], ["O", 0.1025, 0.8822, 0.8064], ["O", 0.8186, 0.4503, 0.6955], ["Mg", 0.3445, 0.3477, 0.9437], ["Si", 0.1454, 0.0163, 0.9511], ["Mg", 0.3182, 0.1091, 0.7087], ["Si", 0.979, 0.5453, 0.7085], ["Si", 0.4288, 0.8357, 0.8882], ["O", 0.0939, 0.4795, 0.8074], ["O", 0.8839, 0.7848, 0.682], ["Mg", 0.4325, 0.1062, 0.649], ["Mg", 0.9283, 0.8975, 0.864], ["N", 0.4709, 0.1867, 0.9156], ["O", 0.175, 0.3703, 0.7666], ["Si", 0.5566, 0.8183, 0.7822], ["O", 0.5297, 0.9235, 0.8622], ["O", 0.5501, 0.7335, 0.8109], ["Si", 0.6425, 0.0014, 0.6978], ["Si", 0.1315, 0.822, 0.8378], ["Mg", 0.5061, 0.8382, 0.6457], ["N", 0.1416, 0.8318, 0.6276], ["N", 0.0229, 0.028, 0.7742], ["O", 0.1462, 0.9828, 0.7283], ["O", 0.3274, 0.889, 0.9011], ["O", 0.6618, 0.4651, 0.8217], ["O", 0.3338, 0.6896, 0.6288], ["Si", 0.64, 0.5921, 0.8869], ["O", 0.6591, 0.8302, 0.6265], ["Mg", 0.4974, 0.2548, 0.832], ["O", 0.6572, 0.3972, 0.7659], ["Mg", 0.3153, 0.3207, 0.6412], ["Mg", 0.8635, 0.6012, 0.6675], ["Si", 0.5951, 0.4446, 0.6387], ["N", 0.6532, 0.2225, 0.8087], ["N", 0.5066, 0.0115, 0.959], ["Mg", 0.8399, 0.0963, 0.7489], ["O", 0.188, 0.3542, 0.9621], ["O", 0.2254, 0.3959, 0.8596], ["Mg", 0.4398, 0.6637, 0.926], ["O", 0.9058, 0.2309, 0.781], ["Si", 0.0273, 0.3356, 0.6382], ["Mg", 0.2149, 0.2069, 0.7868], ["Mg", 0.5947, 0.0779, 0.7708], ["O", 0.6328, 0.6702, 0.706], ["O", 0.8711, 0.3949, 0.8421], ["Si", 0.962, 0.8879, 0.7962], ["Mg", 0.3183, 0.8519, 0.9423], ["Mg", 0.6975, 0.1819, 0.6395], ["N", 0.3419, 0.6637, 0.8825], ["Si", 0.1543, 0.9798, 0.6414], ["O", 0.8672, 0.8734, 0.7316], ["O", 0.0218, 0.2438, 0.9069], ["O", 0.495, 0.5361, 0.8688], ["Mg", 0.5021, 0.4562, 0.7037], ["Mg", 0.858, 0.0686, 0.81], ["Si", 0.7092, 0.3882, 0.7979], ["Mg", 0.4675, 0.6949, 0.7147], ["O", 0.5136, 0.5217, 0.9627], ["O", 0.7404, 0.5997, 0.6385], ["Mg", 0.1388, 0.3601, 0.7213], ["N", 0.8125, 0.1333, 0.8474], ["O", 0.0069, 0.0106, 0.9639], ["Mg", 0.1652, 0.6781, 0.6448], ["Mg", 0.4317, 0.813, 0.83], ["Si", 0.3411, 0.5137, 0.8795], ["Mg", 0.2771, 0.0308, 0.8912], ["O", 0.0728, 0.1144, 0.8682], ["O", 0.0919, 0.2425, 0.8152], ["O", 0.7898, 0.6378, 0.9604], ["N", 0.6813, 0.459, 0.8926], ["Mg", 0.7892, 0.4946, 0.9332], ["Si", 0.0212, 0.1006, 0.901], ["Mg", 0.3725, 0.5, 0.7586], ["Si", 0.0631, 0.3336, 0.7915], ["O", 0.0423, 0.4595, 0.7217], ["Mg", 0.6707, 0.2588, 0.7082], ["O", 0.1357, 0.0617, 0.9172], ["Si", 0.9814, 0.5175, 0.8198], ["O", 0.2913, 0.1627, 0.9622], ["O", 0.5175, 0.0108, 0.6271], ["Mg", 0.3212, 0.9988, 0.7985], ["N", 0.4983, 0.2805, 0.7195], ["N", 0.2356, 0.012, 0.6731], ["N", 0.0124, 0.6529, 0.8388], ["O", 0.4788, 0.4631, 0.62], ["N", 0.6325, 0.6637, 0.9167], ["O", 0.0277, 0.4808, 0.6286], ["O", 0.3192, 0.4573, 0.9129], ["O", 0.3269, 0.683, 0.9567], ["Mg", 0.7127, 0.0098, 0.882], ["Mg", 0.2423, 0.2317, 0.8468], ["Si", 0.5631, 0.1563, 0.9393], ["O", 0.0243, 0.1416, 0.7225], ["O", 0.0586, 0.6515, 0.6806], ["O", 0.1626, 0.3367, 0.6232], ["O", 0.8379, 0.7327, 0.7865], ["N", 0.7669, 0.951, 0.6867], ["O", 0.8789, 0.4936, 0.7919], ["O", 0.1137, 0.9027, 0.8642], ["Mg", 0.6679, 0.9695, 0.9442], ["O", 0.7094, 0.1604, 0.9202], ["Mg", 0.1246, 0.4099, 0.9302], ["O", 0.491, 0.7068, 0.7564], ["Si", 0.4896, 0.2796, 0.7544], ["O", 0.669, 0.8055, 0.9638], ["Si", 0.5494, 0.286, 0.8875], ["Mg", 0.9654, 0.0988, 0.6754], ["O", 0.9784, 0.664, 0.7291], ["O", 0.3136, 0.1645, 0.8157], ["Mg", 0.8598, 0.6121, 0.7609], ["O", 0.5503, 0.8693, 0.9125], ["O", 0.8751, 0.2093, 0.6254], ["O", 0.3471, 0.4861, 0.717], ["O", 0.4401, 0.1242, 0.7671], ["Mg", 0.0807, 0.8333, 0.699], ["O", 0.2958, 0.1386, 0.6251], ["N", 0.0068, 0.9957, 0.6344], ["O", 0.7624, 0.6917, 0.8629], ["N", 0.674, 0.0883, 0.729], ["O", 0.9444, 0.4233, 0.9359], ["Mg", 0.8146, 0.5394, 0.8572], ["O", 0.3964, 0.3415, 0.7676]]}, "structure_after_r2scan": {"lattice_angstrom": [[9.567, 5.524, 0.0], [-9.567, 5.524, 0.0], [0.0, 0.0, 47.735]], "sites_fractional": [["Ga", 0.0022, 0.4979, 0.5879], ["Ga", 0.1614, 0.8318, 0.5895], ["Ga", 0.0003, 0.0008, 0.5923], ["Ga", 0.1692, 0.3337, 0.584], ["Ga", 0.334, 0.6686, 0.5904], ["Ga", 0.3303, 0.1627, 0.5852], ["Ga", 0.4967, 0.4973, 0.5826], ["Ga", 0.6646, 0.8324, 0.5888], ["Ga", 0.498, 0.9959, 0.5883], ["Ga", 0.6582, 0.3256, 0.5889], ["Ga", 0.8264, 0.6594, 0.5886], ["Ga", 0.8398, 0.1681, 0.5857], ["N", 0.1655, 0.6658, 0.5753], ["N", 0.3324, 0.9962, 0.5741], ["N", 0.1631, 0.1633, 0.5736], ["N", 0.3322, 0.5044, 0.5733], ["N", 0.499, 0.8314, 0.5745], ["N", 0.4974, 0.328, 0.5721], ["N", 0.6671, 0.6665, 0.5742], ["N", 0.8353, 0.9989, 0.5754], ["N", 0.6686, 0.1645, 0.575], ["N", 0.8316, 0.4952, 0.5763], ["N", 0.9912, 0.8293, 0.5755], ["N", 0.0022, 0.3353, 0.5728], ["Ga", 0.1672, 0.6673, 0.5343], ["Ga", 0.3333, 0.9987, 0.5335], ["Ga", 0.1653, 0.1649, 0.5331], ["Ga", 0.3328, 0.5019, 0.5327], ["Ga", 0.4996, 0.8329, 0.5339], ["Ga", 0.4998, 0.3317, 0.5322], ["Ga", 0.6684, 0.6683, 0.5332], ["Ga", 0.8345, 0.9993, 0.5342], ["Ga", 0.6663, 0.1661, 0.5338], ["Ga", 0.8332, 0.4997, 0.5341], ["Ga", 0.9988, 0.8333, 0.5345], ["Ga", 0.0, 0.334, 0.5324], ["N", 0.0, 0.5, 0.52], ["N", 0.1667, 0.8333, 0.52], ["N", 0.0, 0.0, 0.52], ["N", 0.1667, 0.3333, 0.52], ["N", 0.3333, 0.6667, 0.52], ["N", 0.3333, 0.1667, 0.52], ["N", 0.5, 0.5, 0.52], ["N", 0.6667, 0.8333, 0.52], ["N", 0.5, 0.0, 0.52], ["N", 0.6667, 0.3333, 0.52], ["N", 0.8333, 0.6667, 0.52], ["N", 0.8333, 0.1667, 0.52], ["Ga", 0.0, 0.5, 0.479], ["Ga", 0.1667, 0.8333, 0.479], ["Ga", 0.0, 0.0, 0.479], ["Ga", 0.1667, 0.3333, 0.479], ["Ga", 0.3333, 0.6667, 0.479], ["Ga", 0.3333, 0.1667, 0.479], ["Ga", 0.5, 0.5, 0.479], ["Ga", 0.6667, 0.8333, 0.479], ["Ga", 0.5, 0.0, 0.479], ["Ga", 0.6667, 0.3333, 0.479], ["Ga", 0.8333, 0.6667, 0.479], ["Ga", 0.8333, 0.1667, 0.479], ["N", 0.1667, 0.6667, 0.4656], ["N", 0.3333, 1.0, 0.4656], ["N", 0.1667, 0.1667, 0.4656], ["N", 0.3333, 0.5, 0.4656], ["N", 0.5, 0.8333, 0.4656], ["N", 0.5, 0.3333, 0.4656], ["N", 0.6667, 0.6667, 0.4656], ["N", 0.8333, 1.0, 0.4656], ["N", 0.6667, 0.1667, 0.4656], ["N", 0.8333, 0.5, 0.4656], ["N", 0.0, 0.8333, 0.4656], ["N", 1.0, 0.3333, 0.4656], ["Ga", 0.1667, 0.6667, 0.4246], ["Ga", 0.3333, 1.0, 0.4246], ["Ga", 0.1667, 0.1667, 0.4246], ["Ga", 0.3333, 0.5, 0.4246], ["Ga", 0.5, 0.8333, 0.4246], ["Ga", 0.5, 0.3333, 0.4246], ["Ga", 0.6667, 0.6667, 0.4246], ["Ga", 0.8333, 1.0, 0.4246], ["Ga", 0.6667, 0.1667, 0.4246], ["Ga", 0.8333, 0.5, 0.4246], ["Ga", 0.0, 0.8333, 0.4246], ["Ga", 1.0, 0.3333, 0.4246], ["N", 0.0, 0.5, 0.4111], ["N", 0.1667, 0.8333, 0.4111], ["N", 0.0, 0.0, 0.4111], ["N", 0.1667, 0.3333, 0.4111], ["N", 0.3333, 0.6667, 0.4111], ["N", 0.3333, 0.1667, 0.4111], ["N", 0.5, 0.5, 0.4111], ["N", 0.6667, 0.8333, 0.4111], ["N", 0.5, 0.0, 0.4111], ["N", 0.6667, 0.3333, 0.4111], ["N", 0.8333, 0.6667, 0.4111], ["N", 0.8333, 0.1667, 0.4111], ["Ga", 0.0, 0.5, 0.3701], ["Ga", 0.1667, 0.8333, 0.3701], ["Ga", 0.0, 0.0, 0.3701], ["Ga", 0.1667, 0.3333, 0.3701], ["Ga", 0.3333, 0.6667, 0.3701], ["Ga", 0.3333, 0.1667, 0.3701], ["Ga", 0.5, 0.5, 0.3701], ["Ga", 0.6667, 0.8333, 0.3701], ["Ga", 0.5, 0.0, 0.3701], ["Ga", 0.6667, 0.3333, 0.3701], ["Ga", 0.8333, 0.6667, 0.3701], ["Ga", 0.8333, 0.1667, 0.3701], ["N", 0.1667, 0.6667, 0.3567], ["N", 0.3333, 1.0, 0.3567], ["N", 0.1667, 0.1667, 0.3567], ["N", 0.3333, 0.5, 0.3567], ["N", 0.5, 0.8333, 0.3567], ["N", 0.5, 0.3333, 0.3567], ["N", 0.6667, 0.6667, 0.3567], ["N", 0.8333, 1.0, 0.3567], ["N", 0.6667, 0.1667, 0.3567], ["N", 0.8333, 0.5, 0.3567], ["N", 0.0, 0.8333, 0.3567], ["N", 1.0, 0.3333, 0.3567], ["H", 0.3333, 1.0, 0.3354], ["H", 0.1667, 0.1667, 0.3354], ["H", 0.3333, 0.5, 0.3354], ["H", 0.5, 0.8333, 0.3354], ["H", 0.6667, 0.6667, 0.3354], ["H", 0.6667, 0.1667, 0.3354], ["H", 0.8333, 0.5, 0.3354], ["H", 0.0, 0.8333, 0.3354], ["H", 1.0, 0.3333, 0.3354], ["Ga", 0.0042, 0.503, 0.0054], ["Ga", 0.1653, 0.8418, 0.996], ["Ga", 0.999, 0.002, 0.0015], ["Ga", 0.1712, 0.3349, 0.999], ["Ga", 0.3359, 0.6688, 0.9953], ["Ga", 0.3297, 0.165, 0.001], ["Ga", 0.5005, 0.5018, 0.0019], ["Ga", 0.6657, 0.8303, 0.0029], ["Ga", 0.501, 0.0044, 0.9982], ["Ga", 0.6695, 0.3291, 0.9978], ["Ga", 0.8346, 0.6678, 0.0004], ["Ga", 0.8343, 0.1657, 0.0027], ["N", 0.1699, 0.6732, 0.0111], ["N", 0.3339, 0.0009, 0.0135], ["N", 0.1662, 0.1694, 0.0149], ["N", 0.3356, 0.506, 0.0133], ["N", 0.4988, 0.8343, 0.0125], ["N", 0.5033, 0.3329, 0.012], ["N", 0.6691, 0.6653, 0.0149], ["N", 0.832, 0.9989, 0.0145], ["N", 0.6685, 0.1676, 0.0142], ["N", 0.8338, 0.4994, 0.0125], ["N", 0.9981, 0.8322, 0.0135], ["N", 0.0032, 0.3354, 0.0136], ["Ga", 0.17, 0.6705, 0.0535], ["Ga", 0.3335, 0.9999, 0.0538], ["Ga", 0.167, 0.1674, 0.0548], ["Ga", 0.3333, 0.5017, 0.0538], ["Ga", 0.4986, 0.8335, 0.0535], ["Ga", 0.5003, 0.3326, 0.0538], ["Ga", 0.6671, 0.6664, 0.0552], ["Ga", 0.8335, 0.9995, 0.0551], ["Ga", 0.6655, 0.1661, 0.0544], ["Ga", 0.8317, 0.4995, 0.0545], ["Ga", 0.0006, 0.8332, 0.0541], ["Ga", 0.0012, 0.3327, 0.055], ["N", 0.0, 0.5, 0.0678], ["N", 0.1667, 0.8333, 0.0678], ["N", 0.0, 0.0, 0.0678], ["N", 0.1667, 0.3333, 0.0678], ["N", 0.3333, 0.6667, 0.0678], ["N", 0.3333, 0.1667, 0.0678], ["N", 0.5, 0.5, 0.0678], ["N", 0.6667, 0.8333, 0.0678], ["N", 0.5, 0.0, 0.0678], ["N", 0.6667, 0.3333, 0.0678], ["N", 0.8333, 0.6667, 0.0678], ["N", 0.8333, 0.1667, 0.0678], ["Ga", 0.0, 0.5, 0.1088], ["Ga", 0.1667, 0.8333, 0.1088], ["Ga", 0.0, 0.0, 0.1088], ["Ga", 0.1667, 0.3333, 0.1088], ["Ga", 0.3333, 0.6667, 0.1088], ["Ga", 0.3333, 0.1667, 0.1088], ["Ga", 0.5, 0.5, 0.1088], ["Ga", 0.6667, 0.8333, 0.1088], ["Ga", 0.5, 0.0, 0.1088], ["Ga", 0.6667, 0.3333, 0.1088], ["Ga", 0.8333, 0.6667, 0.1088], ["Ga", 0.8333, 0.1667, 0.1088], ["N", 0.1667, 0.6667, 0.1222], ["N", 0.3333, 1.0, 0.1222], ["N", 0.1667, 0.1667, 0.1222], ["N", 0.3333, 0.5, 0.1222], ["N", 0.5, 0.8333, 0.1222], ["N", 0.5, 0.3333, 0.1222], ["N", 0.6667, 0.6667, 0.1222], ["N", 0.8333, 1.0, 0.1222], ["N", 0.6667, 0.1667, 0.1222], ["N", 0.8333, 0.5, 0.1222], ["N", 0.0, 0.8333, 0.1222], ["N", 1.0, 0.3333, 0.1222], ["Ga", 0.1667, 0.6667, 0.1632], ["Ga", 0.3333, 1.0, 0.1632], ["Ga", 0.1667, 0.1667, 0.1632], ["Ga", 0.3333, 0.5, 0.1632], ["Ga", 0.5, 0.8333, 0.1632], ["Ga", 0.5, 0.3333, 0.1632], ["Ga", 0.6667, 0.6667, 0.1632], ["Ga", 0.8333, 1.0, 0.1632], ["Ga", 0.6667, 0.1667, 0.1632], ["Ga", 0.8333, 0.5, 0.1632], ["Ga", 0.0, 0.8333, 0.1632], ["Ga", 1.0, 0.3333, 0.1632], ["N", 0.0, 0.5, 0.1766], ["N", 0.1667, 0.8333, 0.1766], ["N", 0.0, 0.0, 0.1766], ["N", 0.1667, 0.3333, 0.1766], ["N", 0.3333, 0.6667, 0.1766], ["N", 0.3333, 0.1667, 0.1766], ["N", 0.5, 0.5, 0.1766], ["N", 0.6667, 0.8333, 0.1766], ["N", 0.5, 0.0, 0.1766], ["N", 0.6667, 0.3333, 0.1766], ["N", 0.8333, 0.6667, 0.1766], ["N", 0.8333, 0.1667, 0.1766], ["Ga", 0.0, 0.5, 0.2176], ["Ga", 0.1667, 0.8333, 0.2176], ["Ga", 0.0, 0.0, 0.2176], ["Ga", 0.1667, 0.3333, 0.2176], ["Ga", 0.3333, 0.6667, 0.2176], ["Ga", 0.3333, 0.1667, 0.2176], ["Ga", 0.5, 0.5, 0.2176], ["Ga", 0.6667, 0.8333, 0.2176], ["Ga", 0.5, 0.0, 0.2176], ["Ga", 0.6667, 0.3333, 0.2176], ["Ga", 0.8333, 0.6667, 0.2176], ["Ga", 0.8333, 0.1667, 0.2176], ["N", 0.1667, 0.6667, 0.231], ["N", 0.3333, 1.0, 0.231], ["N", 0.1667, 0.1667, 0.231], ["N", 0.3333, 0.5, 0.231], ["N", 0.5, 0.8333, 0.231], ["N", 0.5, 0.3333, 0.231], ["N", 0.6667, 0.6667, 0.231], ["N", 0.8333, 1.0, 0.231], ["N", 0.6667, 0.1667, 0.231], ["N", 0.8333, 0.5, 0.231], ["N", 0.0, 0.8333, 0.231], ["N", 1.0, 0.3333, 0.231], ["H", 0.3333, 1.0, 0.2524], ["H", 0.1667, 0.1667, 0.2524], ["H", 0.3333, 0.5, 0.2524], ["H", 0.5, 0.8333, 0.2524], ["H", 0.6667, 0.6667, 0.2524], ["H", 0.6667, 0.1667, 0.2524], ["H", 0.8333, 0.5, 0.2524], ["H", 0.0, 0.8333, 0.2524], ["H", 1.0, 0.3333, 0.2524], ["O", 0.3024, 0.8723, 0.8312], ["O", 0.4741, 0.8956, 0.7894], ["N", 0.6204, 0.3058, 0.6283], ["O", 0.6333, 0.2327, 0.8641], ["O", 0.0429, 0.3083, 0.6702], ["Si", 0.6663, 0.6649, 0.9504], ["Si", 0.8254, 0.2753, 0.9452], ["O", 0.8429, 0.1612, 0.9638], ["O", 0.4172, 0.2505, 0.8687], ["O", 0.5064, 0.4024, 0.6661], ["O", 0.5097, 0.855, 0.6905], ["Mg", 0.8235, 0.872, 0.6476], ["Mg", 0.7123, 0.6926, 0.8212], ["N", 0.6971, 0.3128, 0.9582], ["O", 0.8963, 0.9132, 0.8239], ["Si", 0.7926, 0.8194, 0.7021], ["O", 0.8716, 0.9736, 0.8987], ["Mg", 0.0314, 0.2706, 0.86], ["Si", 0.747, 0.2303, 0.841], ["Si", 0.0387, 0.0135, 0.7399], ["N", 0.1681, 0.8783, 0.9576], ["O", 0.7264, 0.964, 0.7798], ["O", 0.6505, 0.1231, 0.6768], ["O", 0.1127, 0.8838, 0.8065], ["O", 0.8279, 0.4563, 0.6934], ["Mg", 0.3527, 0.3487, 0.9432], ["Si", 0.1518, 0.0192, 0.9511], ["Mg", 0.3295, 0.1177, 0.7081], ["Si", 0.9858, 0.5503, 0.7074], ["Si", 0.4371, 0.839, 0.8885], ["O", 0.1062, 0.484, 0.8094], ["O", 0.8904, 0.7872, 0.6802], ["Mg", 0.434, 0.1091, 0.6471], ["Mg", 0.9404, 0.9034, 0.8641], ["N", 0.4788, 0.1938, 0.9163], ["O", 0.1929, 0.3836, 0.768], ["Si", 0.5717, 0.8242, 0.7829], ["O", 0.5384, 0.9231, 0.8622], ["O", 0.5623, 0.7374, 0.8115], ["Si", 0.6569, 0.0055, 0.6982], ["Si", 0.1427, 0.8265, 0.8379], ["Mg", 0.5076, 0.8385, 0.646], ["N", 0.1501, 0.8376, 0.6281], ["N", 0.0348, 0.0322, 0.7745], ["O", 0.1611, 0.9884, 0.7285], ["O", 0.3381, 0.8959, 0.9011], ["O", 0.6736, 0.4707, 0.8218], ["O", 0.3374, 0.6888, 0.6287], ["Si", 0.6495, 0.5973, 0.8871], ["O", 0.6621, 0.8344, 0.6267], ["Mg", 0.5087, 0.259, 0.8323], ["O", 0.6712, 0.4007, 0.7663], ["Mg", 0.3187, 0.3221, 0.6417], ["Mg", 0.8753, 0.6107, 0.6645], ["Si", 0.6, 0.4432, 0.6374], ["N", 0.6648, 0.2273, 0.8095], ["N", 0.5136, 0.0151, 0.9591], ["Mg", 0.8538, 0.1018, 0.7505], ["O", 0.1967, 0.3569, 0.9622], ["O", 0.2356, 0.4008, 0.8599], ["Mg", 0.4477, 0.6677, 0.926], ["O", 0.923, 0.2389, 0.7818], ["Si", 0.0293, 0.3369, 0.6379], ["Mg", 0.2288, 0.2103, 0.7871], ["Mg", 0.6079, 0.0825, 0.7711], ["O", 0.6469, 0.6757, 0.7071], ["O", 0.88, 0.4, 0.8433], ["Si", 0.9732, 0.8912, 0.7963], ["Mg", 0.3259, 0.8555, 0.942], ["Mg", 0.6996, 0.1806, 0.6391], ["N", 0.3486, 0.6657, 0.8847], ["Si", 0.1582, 0.9866, 0.6406], ["O", 0.8856, 0.8792, 0.7308], ["O", 0.0298, 0.2483, 0.9073], ["O", 0.5047, 0.5423, 0.8691], ["Mg", 0.5176, 0.4626, 0.7042], ["Mg", 0.8718, 0.0748, 0.8111], ["Si", 0.7218, 0.3924, 0.7985], ["Mg", 0.4828, 0.701, 0.7157], ["O", 0.5202, 0.5241, 0.9628], ["O", 0.7535, 0.5924, 0.6325], ["Mg", 0.1557, 0.3763, 0.7249], ["N", 0.8241, 0.1385, 0.8482], ["O", 0.0118, 0.0111, 0.9638], ["Mg", 0.1698, 0.6795, 0.644], ["Mg", 0.4429, 0.8166, 0.8298], ["Si", 0.3503, 0.5175, 0.88], ["Mg", 0.2881, 0.0376, 0.8909], ["O", 0.0824, 0.1197, 0.8688], ["O", 0.1081, 0.2474, 0.8157], ["O", 0.7957, 0.6408, 0.961], ["N", 0.6896, 0.4636, 0.8928], ["Mg", 0.7919, 0.4972, 0.9332], ["Si", 0.0299, 0.1053, 0.9013], ["Mg", 0.3927, 0.5071, 0.7599], ["Si", 0.0792, 0.3412, 0.7929], ["O", 0.0487, 0.4644, 0.7211], ["Mg", 0.6847, 0.2636, 0.7076], ["O", 0.1444, 0.0663, 0.9175], ["Si", 0.9925, 0.5221, 0.8211], ["O", 0.2965, 0.1648, 0.9626], ["O", 0.5183, 0.009, 0.6271], ["Mg", 0.3338, 0.002, 0.7986], ["N", 0.5124, 0.2851, 0.7195], ["N", 0.2389, 0.025, 0.6726], ["N", 0.0236, 0.6576, 0.8401], ["O", 0.4811, 0.462, 0.6199], ["N", 0.6412, 0.6678, 0.9169], ["O", 0.0292, 0.4822, 0.6282], ["O", 0.3285, 0.4584, 0.9132], ["O", 0.3333, 0.6864, 0.9569], ["Mg", 0.721, 0.0113, 0.8821], ["Mg", 0.2513, 0.2358, 0.8468], ["Si", 0.5707, 0.1605, 0.9394], ["O", 0.0411, 0.1514, 0.7239], ["O", 0.0692, 0.6588, 0.6801], ["O", 0.1655, 0.3389, 0.6233], ["O", 0.8492, 0.7369, 0.7864], ["N", 0.7821, 0.9555, 0.6866], ["O", 0.8919, 0.4981, 0.7928], ["O", 0.1264, 0.9102, 0.864], ["Mg", 0.6766, 0.9739, 0.9442], ["O", 0.7174, 0.167, 0.9207], ["Mg", 0.1351, 0.4159, 0.9303], ["O", 0.5087, 0.7135, 0.7571], ["Si", 0.5041, 0.2832, 0.7544], ["O", 0.6733, 0.8075, 0.964], ["Si", 0.5582, 0.2905, 0.8878], ["Mg", 0.9795, 0.1223, 0.6827], ["O", 0.9833, 0.6669, 0.7284], ["O", 0.325, 0.1663, 0.816], ["Mg", 0.8701, 0.6133, 0.7612], ["O", 0.56, 0.875, 0.9127], ["O", 0.8777, 0.2108, 0.625], ["O", 0.3617, 0.4928, 0.7182], ["O", 0.4543, 0.1282, 0.7673], ["Mg", 0.0886, 0.8394, 0.6985], ["O", 0.3, 0.1429, 0.6242], ["N", 0.0153, 0.0041, 0.6324], ["O", 0.7731, 0.6975, 0.8635], ["N", 0.6894, 0.0912, 0.7294], ["O", 0.9555, 0.4277, 0.9381], ["Mg", 0.8259, 0.5456, 0.8579], ["O", 0.4108, 0.3447, 0.7679]]}, "definitions": "The barrier for holes is the channel's valence edge less the insulator's, and that for electrons is the insulator's conduction edge less the channel's. By our own rule, the glass's valence edge passes over one filled level for every 20 anions, which in oxides usually puts it 0.2 to 0.7 eV under the highest, and with nitrogen can put it further. Its conduction edge passes over up to as many empty levels that are spread over fewer than ten atoms.", "run_times": ["r²SCAN and HSE06 on the channel's crystal (4 atoms): 11 s on 16 vCPUs (Intel Xeon).", "melt, quench and vibrations of the glass with PET-MAD, 6 runs (125 atoms): 2,626 to 3,524 s each on 4 vCPUs (AMD EPYC).", "r²SCAN relaxation of the glass in the DFT code, 6 runs (125 atoms): 134 to 455 s each on 16 vCPUs (AMD EPYC, Intel Xeon).", "levels of the glass in the DFT code, once with HSE06 and twice with dielectric-dependent PBE0, 6 runs (125 atoms): 234 to 472 s each on 16 vCPUs (AMD EPYC, Intel Xeon).", "melt and quench of the insulator on the channel with PET-MAD, 10 runs (312 atoms): 884 to 1,759 s each on 16 vCPUs (AMD EPYC, Intel Xeon).", "r²SCAN relaxation of the stack in the DFT code, 10 runs (402 atoms): 502 to 1,183 s each on 16 vCPUs (AMD EPYC, Intel Xeon)."]}